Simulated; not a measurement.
{"formula": "BaPd2Ag10", "space_group": "Fmmm", "property": "electric field gradients and quadrupole couplings", "method": {"name": "r²SCAN", "program": "our DFT code", "known_error": "In our tests on 74 crystals, 83 quadrupole couplings of various elements lay typically 10% from the measured ones, and within 25% four times in five, though small ones can be far off."}, "notes": ["The gradients are for atoms at rest. Vzz is the tensor's principal value of largest size. A coupling is the size of eQVzz/h, for the isotope's tabulated quadrupole moment Q (Stone, IAEA, INDC(NDS)-0833, 2021). A site's number counts its element's sites in the structure's order.", "The gradient at Pd is what is left of large parts that cancel. In our repeats of gradients over 0.3 × 10²¹ V/m² that passed our other checks, our DFT code's and VASP's sizes differed by over a quarter at 3 of 36 sites of Pd and 12 of 55 of Pt."], "caution": "Some of these results are doubtful; see the notes after them.", "values": {"sites": {"Ba": {"Vzz_1e21_V_per_m2": 2.48, "asymmetry": 0.99, "isotope": "137Ba", "quadrupole_coupling_size_MHz": 14.1, "highest_NQR_line_MHz": 8.14}, "Pd": {"Vzz_1e21_V_per_m2": 6.31, "asymmetry": 0.99, "isotope": "105Pd", "quadrupole_coupling_size_MHz": 101, "highest_NQR_line_MHz": 26.7}, "Ag1": {"Vzz_1e21_V_per_m2": 8.38, "asymmetry": 0.79}, "Ag2": {"Vzz_1e21_V_per_m2": -8.77, "asymmetry": 0.11}, "Ag3": {"Vzz_1e21_V_per_m2": 6.2, "asymmetry": 0.78}}}, "structure": {"cell": {"a": 5.515, "b": 13.536, "c": 13.404}, "sites": [["Ba", "4a", 0, 0, 0], ["Pd", "8d", 0.25, 0, 0.25], ["Ag", "8e", 0.25, 0.25, 0], ["Ag", "16m", 0, 0.1132, 0.3852], ["Ag", "16m", 0, 0.1742, 0.1796]], "relaxed_in": "r²SCAN", "starting_structure": "a calculated one from the Alexandria database"}, "ground_state": {"method": "r²SCAN", "program": "our DFT code", "energy_above_hull_meV_per_atom": 40, "magnetic_order": "none"}, "notes_on_the_results": {"notes": ["At Ba, a coarser mesh of k-points changes the gradient by 9%.", "At Pd, Ag1, Ag2 and Ag3, a coarser mesh of k-points may change the gradient by up to a quarter, or by 0.04 × 10²¹ V/m² where it is small.", "Where the asymmetry is near 1, Vzz's sign and axis say little."]}, "run_times": {"this_property": ["Our DFT code, r²SCAN single point with electric field gradients, 2 runs (13 atoms): 18 s (768 k-points) and 18 s (360 k-points) on 16 vCPUs."]}}